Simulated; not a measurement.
{"material": "Ta₃Au on N-terminated diamond(111)", "family": "contacts to diamond", "design": {"semiconductor": "diamond", "face": "(111)", "contact": "Ta3Au", "termination": "N"}, "name": "Ta₃Au on N-terminated diamond(111)", "semiconductor": "diamond", "semiconductor_face": "(111)", "contact": "Ta3Au", "contact_structure": "relaxed from COD 1510309", "contact_space_group": "Pm-3n", "spin": "none, so any magnetic order is left out", "terminating_element": "N", "segregated_element": null, "method": "Periodic cells of alternating semiconductor and contact, each with two interfaces and its own orientation of the contact, which takes the strain. The learned potential PET-MAD chose each cell's endings and arrangement. Our DFT code then relaxed all but the semiconductor's middle in r²SCAN (PAW, 480 eV). A barrier joins r²SCAN's Fermi level to the bulk's HSE06 band edges through the electrostatic potential in that middle, with spin–orbit coupling in the valence edge. It and the interface energy are means of the cell's two interfaces. The interface energy is against the bulk semiconductor and the strained contact, whose strain energy is the learned potential's, at the chemical potentials given, which are in the middle of any range that is left free, and against the pure element for any added atoms. That with no reservoir has each cell at the potentials that favour it least, of those that the two crystals allow. A relaxation has settled once its forces are under 0.12 eV/Å and the next step promises under 0.03 eV, or once they are under 0.35 eV/Å and two steps have gained under 0.03 eV.", "check_against_measurements": {"summary": "This method failed its comparison with measurements on such contacts. Against published hole barriers of 38 contacts on bare or terminated diamond, it was 0.62 eV off (root mean square), and 0.31 eV too high on average. The difference between two contacts or terminations was 0.66 eV off, which ties with the 0.67 eV of predicting none. Compounds and interface energies are unchecked. That comparison came before terminated faces were made to keep their order, and a rerun of most of those cases was no better. The calculated gap is 5.30 eV, against a measured 5.47 (as quoted by Baumann and Nemanich, Journal of Applied Physics 83, 2072, 1998). So these values are this method's, and aren't known to be a real contact's.", "properties": {}}, "notes": ["every interface is clean and at 0 K; the search lets the outer 3 to 4 Å of each crystal mix, which for a reactive metal can take up most or all of the contact, as that may be only 11 Å thick", "the search is short and can miss the lowest arrangement, and the barriers have no image lowering or band bending", "the k-mesh is shifted to leave out the zone's centre, so states at a band's very edge aren't sampled; a negative barrier means that the Fermi level lies in the band, and its size is rough", "VASP supplied the band edges' small steps from the k-mesh to the true extrema, and the spin–orbit shift", "each face has one terminating atom for each of its outer atoms, and the search favoured arrangements that keep that layer on it under the contact"], "electron_barrier_eV": 0.51, "hole_barrier_eV": 4.79, "hse06_band_gap_eV": 5.3, "interface_energy_J_per_m2": 5.04, "interface_energy_with_no_reservoir_J_per_m2": 5.06, "values_are": "means over the cells", "cells_without_a_result": 0, "barrier_standard_error_eV": 0.12, "barrier_standard_error_is": "from the 0.17 eV by which such a contact's cells usually scatter", "chemical_potentials_against_the_elements_eV": {"C": 0.0, "Ta": -0.04, "Au": -0.12}, "cells": [{"contact_face": "(111)", "contact_strains_percent": [2.5, 2.5], "area_angstrom2": 49.4, "formula": "C144Au9N18Ta24", "electron_barrier_eV": 0.5, "hole_barrier_eV": 4.8, "interface_energy_J_per_m2": 5.04, "k_mesh": [4, 4, 1], "largest_force_eV_per_angstrom": 0.34, "relaxation_settled": true, "thickest_mixed_layer_angstrom": 0.0, "contact_atoms": 33, "contact_atoms_over_3.6_angstrom_from_the_semiconductors": 32, "structure_from_the_learned_potential": {"lattice_angstrom": [[7.553, 0.0, 0.0], [-3.777, 6.541, 0.0], [-1.345, -3.485, 32.232]], "species": ["Au", "Ta", "Ta", "Ta", "Au", "Ta", "Ta", "Ta", "Au", "N", "N", "N", "N", "N", "N", "N", "N", "N", "C", "C", "C", "C", "C", "C", "C", "C", "C", "C", "C", "C", "C", "C", "C", "C", "C", "C", "C", "C", "C", "C", "C", "C", "C", "C", "C", "C", "C", "C", "C", "C", "C", "C", "C", "C", "C", "C", "C", "C", "C", "C", "C", "C", "C", "C", "C", "C", "C", "C", "C", "C", "C", "C", "C", "C", "C", "C", "C", "C", "C", "C", "C", "C", "C", "C", "C", "C", "C", "C", "C", "C", "C", "C", "C", "C", "C", "C", "C", "C", "C", "C", "C", "C", "C", "C", "C", "C", "C", "C", "C", "C", "C", "C", "C", "C", "C", "C", "C", "C", "C", "C", "C", "C", "C", "C", "C", "C", "C", "C", "C", "C", "C", "C", "C", "C", "C", "C", "C", "C", "C", "C", "C", "C", "C", "C", "C", "C", "C", "C", "C", "C", "C", "C", "C", "C", "C", "C", "C", "C", "C", "C", "C", "C", "N", "N", "N", "N", "N", "N", "N", "N", "N", "Au", "Ta", "Ta", "Ta", "Au", "Ta", "Ta", "Ta", "Au", "Ta", "Ta", "Ta", "Au", "Ta", "Ta", "Ta", "Au", "Ta", "Ta", "Ta", "Au", "Ta", "Ta", "Ta"], "cartesian_positions_angstrom": [[3.907, 3.694, -13.421], [2.087, 5.699, -12.509], [-1.006, 4.274, -12.504], [3.073, 1.12, -12.501], [0.122, 1.52, -11.794], [2.254, 3.37, -11.089], [-3.112, 5.278, -11.058], [4.985, 2.446, -11.063], [0.134, 5.891, -10.696], [2.51, 2.917, -8.522], [3.795, 5.093, -8.52], [5.044, 2.89, -8.515], [1.254, 0.724, -8.467], [0.012, 2.909, -8.467], [6.286, 0.736, -8.46], [-1.251, 5.099, -8.452], [3.778, 0.719, -8.44], [1.25, 5.088, -8.445], [3.785, 3.634, -7.985], [2.51, 1.446, -7.97], [2.517, 5.825, -7.973], [-0.004, 1.458, -7.95], [1.254, 3.637, -7.942], [-1.238, 3.636, -7.964], [-2.505, 5.823, -7.939], [5.036, 1.442, -7.928], [0.002, 5.815, -7.914], [2.513, 1.458, -6.432], [3.779, 3.633, -6.436], [2.523, 5.812, -6.438], [1.259, 3.63, -6.419], [0.002, 1.451, -6.424], [-2.519, 5.815, -6.421], [-1.263, 3.629, -6.429], [5.033, 1.455, -6.412], [-0.001, 5.812, -6.405], [3.772, 2.18, -5.915], [2.52, 4.363, -5.92], [1.26, 2.179, -5.907], [2.516, 0.002, -5.907], [5.037, 4.36, -5.912], [1.265, 6.537, -5.91], [-0.004, 4.356, -5.903], [-0.003, -0.003, -5.91], [-1.257, 2.18, -5.909], [1.26, 2.178, -4.364], [3.776, 2.183, -4.368], [2.516, 0.001, -4.366], [2.52, 4.361, -4.371], [-0.003, 4.357, -4.362], [5.033, 4.361, -4.366], [-1.259, 2.179, -4.368], [5.04, -0.001, -4.368], [-0.001, -0.002, -4.365], [5.035, 2.908, -3.855], [3.775, 5.086, -3.857], [6.296, 0.727, -3.853], [0.0, 2.904, -3.853], [-1.261, 5.088, -3.855], [1.257, 0.724, -3.856], [2.518, 2.909, -3.857], [1.26, 5.085, -3.856], [3.778, 0.726, -3.859], [5.036, 2.907, -2.313], [3.777, 5.088, -2.313], [6.294, 0.727, -2.313], [0.0, 2.907, -2.313], [-1.259, 5.088, -2.313], [1.259, 0.727, -2.313], [2.518, 2.907, -2.313], [1.259, 5.088, -2.313], [3.777, 0.727, -2.313], [-1.259, 3.634, -1.799], [-2.518, 5.814, -1.799], [0.0, 1.454, -1.799], [1.259, 3.634, -1.799], [0.0, 5.814, -1.799], [2.518, 1.454, -1.799], [3.777, 3.634, -1.799], [2.518, 5.814, -1.799], [5.036, 1.454, -1.799], [-1.259, 3.634, -0.257], [-2.518, 5.814, -0.257], [0.0, 1.454, -0.257], [1.259, 3.634, -0.257], [0.0, 5.814, -0.257], [2.518, 1.454, -0.257], [3.777, 3.634, -0.257], [2.518, 5.814, -0.257], [5.036, 1.454, -0.257], [0.0, 4.361, 0.257], [-1.259, 6.541, 0.257], [1.259, 2.18, 0.257], [2.518, 4.361, 0.257], [1.259, 6.541, 0.257], [3.777, 2.18, 0.257], [5.036, 4.361, 0.257], [0.0, 0.0, 0.257], [-1.259, 2.18, 0.257], [0.0, 4.361, 1.799], [-1.259, 6.541, 1.799], [1.259, 2.18, 1.799], [2.518, 4.361, 1.799], [1.259, 6.541, 1.799], [3.777, 2.18, 1.799], [5.036, 4.361, 1.799], [0.0, 0.0, 1.799], [-1.259, 2.18, 1.799], [1.259, 5.088, 2.313], [3.777, 0.727, 2.313], [2.518, 2.907, 2.313], [3.777, 5.088, 2.313], [6.294, 0.727, 2.313], [5.036, 2.907, 2.313], [-1.259, 5.088, 2.313], [1.259, 0.727, 2.313], [0.0, 2.907, 2.313], [1.26, 5.089, 3.853], [3.778, 0.731, 3.857], [2.516, 2.909, 3.854], [3.776, 5.087, 3.852], [6.293, 0.73, 3.856], [5.037, 2.908, 3.855], [-1.258, 5.088, 3.854], [1.256, 0.729, 3.856], [-0.003, 2.909, 3.855], [-0.003, 1.455, 4.366], [-2.521, 5.816, 4.36], [-1.259, 3.633, 4.37], [0.003, 5.815, 4.36], [2.519, 5.816, 4.361], [3.776, 3.633, 4.362], [5.037, 1.458, 4.368], [1.258, 3.636, 4.361], [2.518, 1.457, 4.362], [3.774, 3.635, 5.908], [1.263, 3.634, 5.907], [-2.522, 5.813, 5.904], [-1.256, 3.634, 5.916], [-0.002, 1.454, 5.914], [0.0, 5.811, 5.903], [2.52, 5.816, 5.905], [2.52, 1.456, 5.905], [5.039, 1.453, 5.917], [-1.258, 6.54, 6.397], [5.034, 4.359, 6.411], [1.258, 2.181, 6.408], [0.005, 4.357, 6.421], [2.519, 4.365, 6.422], [5.037, -0.001, 6.416], [3.771, 6.543, 6.424], [3.781, 2.185, 6.423], [-1.257, 2.182, 6.434], [-1.261, 6.54, 7.91], [-2.521, 4.364, 7.926], [1.273, 2.179, 7.927], [0.005, 4.364, 7.951], [2.515, 4.364, 7.948], [1.245, 6.538, 7.941], [3.762, 2.192, 7.96], [3.783, 6.538, 7.966], [-1.265, 2.181, 7.978], [1.268, 0.73, 8.443], [3.765, 0.732, 8.443], [-1.267, 5.089, 8.44], [1.249, 5.094, 8.457], [2.506, 2.908, 8.464], [3.784, 5.087, 8.468], [5.033, 2.922, 8.52], [0.009, 2.897, 8.51], [6.276, 0.725, 8.527], [2.548, 0.232, 10.703], [0.399, 2.699, 11.06], [5.224, 3.669, 11.062], [5.786, 0.787, 11.104], [2.545, 4.568, 11.766], [0.593, 0.381, 12.497], [-0.396, 4.968, 12.501], [3.692, 1.826, 12.505], [-1.215, 2.392, 13.428], [1.599, 2.923, 13.864], [4.466, 4.556, 13.855], [1.607, 6.233, 13.869], [2.552, 0.207, 14.692], [-0.229, 4.098, 15.389], [4.36, 2.391, 15.386], [-0.232, 0.688, 15.386], [2.563, 4.576, 16.121], [-2.199, 5.042, 16.846], [4.525, 0.212, 16.844], [1.576, 1.918, 16.842], [-1.22, 2.39, 17.541], [3.527, 6.232, 18.359], [0.639, 4.577, 18.357], [3.513, 2.904, 18.366]]}, "structure_relaxed_in_r2scan": {"lattice_angstrom": [[7.553, 0.0, 0.0], [-3.777, 6.541, 0.0], [-1.321, -3.488, 34.096]], "species": ["Au", "Ta", "Ta", "Ta", "Au", "Ta", "Ta", "Ta", "Au", "N", "N", "N", "N", "N", "N", "N", "N", "N", "C", "C", "C", "C", "C", "C", "C", "C", "C", "C", "C", "C", "C", "C", "C", "C", "C", "C", "C", "C", "C", "C", "C", "C", "C", "C", "C", "C", "C", "C", "C", "C", "C", "C", "C", "C", "C", "C", "C", "C", "C", "C", "C", "C", "C", "C", "C", "C", "C", "C", "C", "C", "C", "C", "C", "C", "C", "C", "C", "C", "C", "C", "C", "C", "C", "C", "C", "C", "C", "C", "C", "C", "C", "C", "C", "C", "C", "C", "C", "C", "C", "C", "C", "C", "C", "C", "C", "C", "C", "C", "C", "C", "C", "C", "C", "C", "C", "C", "C", "C", "C", "C", "C", "C", "C", "C", "C", "C", "C", "C", "C", "C", "C", "C", "C", "C", "C", "C", "C", "C", "C", "C", "C", "C", "C", "C", "C", "C", "C", "C", "C", "C", "C", "C", "C", "C", "C", "C", "C", "C", "C", "C", "C", "C", "N", "N", "N", "N", "N", "N", "N", "N", "N", "Au", "Ta", "Ta", "Ta", "Au", "Ta", "Ta", "Ta", "Au", "Ta", "Ta", "Ta", "Au", "Ta", "Ta", "Ta", "Au", "Ta", "Ta", "Ta", "Au", "Ta", "Ta", "Ta"], "cartesian_positions_angstrom": [[3.888, 3.727, -14.554], [2.094, 5.791, -13.626], [-0.971, 4.277, -13.646], [3.06, 1.11, -13.62], [0.157, 1.554, -12.748], [2.184, 3.44, -12.322], [-3.067, 5.354, -12.318], [5.018, 2.414, -12.32], [0.127, 5.853, -11.677], [2.518, 2.911, -8.469], [3.781, 5.088, -8.473], [5.042, 2.902, -8.466], [1.264, 0.726, -8.462], [0.001, 2.904, -8.478], [6.29, 0.727, -8.461], [-1.256, 5.09, -8.472], [3.775, 0.724, -8.473], [1.261, 5.083, -8.463], [3.781, 3.636, -7.967], [2.52, 1.454, -7.963], [2.52, 5.815, -7.963], [-0.001, 1.454, -7.967], [1.25, 3.629, -7.963], [-1.25, 3.636, -7.965], [-2.515, 5.815, -7.962], [5.03, 1.447, -7.961], [0.001, 5.815, -7.964], [2.522, 1.455, -6.419], [3.777, 3.634, -6.423], [2.518, 5.81, -6.419], [1.257, 3.631, -6.42], [-0.002, 1.452, -6.422], [-2.513, 5.817, -6.418], [-1.261, 3.632, -6.42], [5.036, 1.446, -6.418], [-0.0, 5.812, -6.423], [3.78, 2.182, -5.911], [2.517, 4.357, -5.908], [1.259, 2.176, -5.91], [2.522, 0.003, -5.908], [5.035, 4.362, -5.909], [1.259, 6.534, -5.909], [-0.003, 4.36, -5.911], [-0.0, -0.001, -5.91], [-1.261, 2.178, -5.908], [1.261, 2.181, -4.367], [3.778, 2.18, -4.368], [2.52, 0.002, -4.366], [2.517, 4.359, -4.366], [0.0, 4.36, -4.368], [5.037, 4.362, -4.366], [-1.259, 2.181, -4.366], [5.035, -0.001, -4.367], [-0.0, -0.0, -4.368], [5.036, 2.907, -3.853], [3.776, 5.088, -3.853], [6.294, 0.727, -3.853], [0.001, 2.907, -3.853], [-1.257, 5.09, -3.853], [1.259, 0.727, -3.854], [2.52, 2.905, -3.852], [1.258, 5.087, -3.853], [3.779, 0.727, -3.853], [5.036, 2.907, -2.313], [3.777, 5.088, -2.313], [6.294, 0.727, -2.313], [0.0, 2.907, -2.313], [-1.259, 5.088, -2.313], [1.259, 0.727, -2.313], [2.518, 2.907, -2.313], [1.259, 5.088, -2.313], [3.777, 0.727, -2.313], [-1.259, 3.634, -1.799], [-2.518, 5.814, -1.799], [0.0, 1.454, -1.799], [1.259, 3.634, -1.799], [0.0, 5.814, -1.799], [2.518, 1.454, -1.799], [3.777, 3.634, -1.799], [2.518, 5.814, -1.799], [5.036, 1.454, -1.799], [-1.259, 3.634, -0.257], [-2.518, 5.814, -0.257], [0.0, 1.454, -0.257], [1.259, 3.634, -0.257], [0.0, 5.814, -0.257], [2.518, 1.454, -0.257], [3.777, 3.634, -0.257], [2.518, 5.814, -0.257], [5.036, 1.454, -0.257], [0.0, 4.361, 0.257], [-1.259, 6.541, 0.257], [1.259, 2.18, 0.257], [2.518, 4.361, 0.257], [1.259, 6.541, 0.257], [3.777, 2.18, 0.257], [5.036, 4.361, 0.257], [0.0, 0.0, 0.257], [-1.259, 2.18, 0.257], [0.0, 4.361, 1.799], [-1.259, 6.541, 1.799], [1.259, 2.18, 1.799], [2.518, 4.361, 1.799], [1.259, 6.541, 1.799], [3.777, 2.18, 1.799], [5.036, 4.361, 1.799], [0.0, 0.0, 1.799], [-1.259, 2.18, 1.799], [1.259, 5.088, 2.313], [3.777, 0.727, 2.313], [2.518, 2.907, 2.313], [3.777, 5.088, 2.313], [6.294, 0.727, 2.313], [5.036, 2.907, 2.313], [-1.259, 5.088, 2.313], [1.259, 0.727, 2.313], [0.0, 2.907, 2.313], [1.26, 5.089, 3.852], [3.776, 0.728, 3.853], [2.518, 2.91, 3.852], [3.778, 5.088, 3.852], [6.294, 0.728, 3.852], [5.036, 2.909, 3.852], [-1.258, 5.089, 3.853], [1.259, 0.729, 3.854], [-0.0, 2.907, 3.852], [-0.001, 1.454, 4.367], [-2.517, 5.816, 4.364], [-1.258, 3.634, 4.364], [0.001, 5.816, 4.364], [2.519, 5.815, 4.365], [3.777, 3.634, 4.366], [5.036, 1.455, 4.365], [1.257, 3.635, 4.365], [2.518, 1.456, 4.364], [3.774, 3.636, 5.908], [1.251, 3.63, 5.907], [-2.52, 5.822, 5.906], [-1.267, 3.632, 5.908], [-0.008, 1.453, 5.911], [-0.005, 5.812, 5.906], [2.512, 5.812, 5.907], [2.519, 1.456, 5.906], [5.033, 1.452, 5.909], [-1.26, 6.544, 6.42], [5.031, 4.367, 6.416], [1.256, 2.177, 6.419], [-0.007, 4.358, 6.421], [2.51, 4.358, 6.418], [5.029, -0.002, 6.42], [3.768, 6.54, 6.423], [3.776, 2.183, 6.423], [-1.265, 2.181, 6.429], [-1.264, 6.54, 7.961], [-2.526, 4.366, 7.958], [1.255, 2.175, 7.96], [-0.006, 4.365, 7.965], [2.51, 4.356, 7.962], [1.25, 6.54, 7.962], [3.774, 2.183, 7.968], [3.768, 6.543, 7.969], [-1.257, 2.188, 7.975], [1.254, 0.724, 8.465], [3.768, 0.726, 8.466], [-1.268, 5.089, 8.468], [1.249, 5.091, 8.463], [2.509, 2.9, 8.466], [3.768, 5.091, 8.464], [5.034, 2.913, 8.476], [0.004, 2.912, 8.482], [6.279, 0.734, 8.488], [2.612, 0.281, 11.318], [0.514, 2.686, 11.891], [5.251, 3.7, 11.906], [5.788, 0.788, 11.883], [2.554, 4.577, 12.369], [0.612, 0.35, 13.21], [-0.348, 4.999, 13.221], [3.706, 1.851, 13.256], [-1.165, 2.396, 14.14], [1.642, 2.915, 14.62], [4.496, 4.591, 14.558], [1.621, 6.253, 14.565], [2.58, 0.238, 15.4], [-0.196, 4.104, 16.11], [4.424, 2.454, 16.143], [-0.224, 0.672, 16.134], [2.582, 4.586, 16.84], [-2.192, 5.07, 17.581], [4.524, 0.182, 17.541], [1.616, 1.954, 17.553], [-1.187, 2.392, 18.287], [3.523, 6.249, 19.08], [0.685, 4.596, 19.132], [3.539, 2.942, 19.128]]}}, {"contact_face": "(111)", "contact_strains_percent": [2.5, 2.5], "area_angstrom2": 49.4, "formula": "C144Au9N18Ta24", "electron_barrier_eV": 0.52, "hole_barrier_eV": 4.78, "interface_energy_J_per_m2": 5.03, "k_mesh": [4, 4, 1], "largest_force_eV_per_angstrom": 0.333, "relaxation_settled": true, "thickest_mixed_layer_angstrom": 0.0, "contact_atoms": 33, "contact_atoms_over_3.6_angstrom_from_the_semiconductors": 33, "structure_from_the_learned_potential": {"lattice_angstrom": [[7.553, 0.0, 0.0], [-3.777, 6.541, 0.0], [3.387, -0.377, 32.236]], "species": ["Au", "Ta", "Ta", "Ta", "Au", "Ta", "Ta", "Ta", "Au", "N", "N", "N", "N", "N", "N", "N", "N", "N", "C", "C", "C", "C", "C", "C", "C", "C", "C", "C", "C", "C", "C", "C", "C", "C", "C", "C", "C", "C", "C", "C", "C", "C", "C", "C", "C", "C", "C", "C", "C", "C", "C", "C", "C", "C", "C", "C", "C", "C", "C", "C", "C", "C", "C", "C", "C", "C", "C", "C", "C", "C", "C", "C", "C", "C", "C", "C", "C", "C", "C", "C", "C", "C", "C", "C", "C", "C", "C", "C", "C", "C", "C", "C", "C", "C", "C", "C", "C", "C", "C", "C", "C", "C", "C", "C", "C", "C", "C", "C", "C", "C", "C", "C", "C", "C", "C", "C", "C", "C", "C", "C", "C", "C", "C", "C", "C", "C", "C", "C", "C", "C", "C", "C", "C", "C", "C", "C", "C", "C", "C", "C", "C", "C", "C", "C", "C", "C", "C", "C", "C", "C", "C", "C", "C", "C", "C", "C", "C", "C", "C", "C", "C", "C", "N", "N", "N", "N", "N", "N", "N", "N", "N", "Au", "Ta", "Ta", "Ta", "Au", "Ta", "Ta", "Ta", "Au", "Ta", "Ta", "Ta", "Au", "Ta", "Ta", "Ta", "Au", "Ta", "Ta", "Ta", "Au", "Ta", "Ta", "Ta"], "cartesian_positions_angstrom": [[3.842, 2.105, -13.423], [4.675, 4.688, -12.499], [1.888, 6.645, -12.499], [1.194, 1.533, -12.492], [0.071, 4.29, -11.755], [2.73, 3.376, -11.093], [5.488, 2.438, -11.074], [3.298, 0.534, -11.072], [-3.709, 6.466, -10.686], [2.521, 2.928, -8.518], [3.761, 0.722, -8.507], [5.053, 2.906, -8.501], [6.286, 0.739, -8.44], [-0.003, 2.911, -8.46], [-1.256, 5.101, -8.446], [1.256, 5.094, -8.449], [3.768, 5.1, -8.434], [1.245, 0.723, -8.433], [1.248, 3.652, -7.959], [2.504, 1.454, -7.96], [3.782, 3.649, -7.962], [-1.245, 3.648, -7.95], [5.032, 1.461, -7.949], [2.502, 5.825, -7.921], [-0.013, 1.468, -7.929], [-0.001, 5.814, -7.94], [-2.515, 5.815, -7.908], [1.254, 3.641, -6.424], [2.516, 1.462, -6.424], [5.022, 1.461, -6.414], [3.777, 3.636, -6.425], [-1.27, 3.645, -6.422], [-0.01, 1.463, -6.416], [-0.007, 5.83, -6.414], [2.509, 5.824, -6.405], [-2.526, 5.825, -6.397], [1.255, 2.187, -5.902], [2.513, 4.365, -5.906], [-0.005, 4.372, -5.907], [6.286, 2.192, -5.905], [3.766, 2.19, -5.903], [-2.524, 4.368, -5.911], [-1.267, 6.551, -5.907], [-0.007, 0.011, -5.904], [5.029, 0.004, -5.901], [1.258, 2.189, -4.356], [0.001, 4.359, -4.363], [6.3, 2.186, -4.358], [2.514, 4.36, -4.36], [3.773, 2.189, -4.355], [2.517, 0.009, -4.366], [5.034, 4.363, -4.37], [7.552, 0.007, -4.366], [5.036, 0.0, -4.36], [5.038, 2.91, -3.852], [3.774, 5.093, -3.853], [6.293, 0.731, -3.846], [0.002, 2.913, -3.848], [-1.257, 5.093, -3.855], [1.258, 0.737, -3.851], [2.514, 2.91, -3.847], [1.254, 5.089, -3.851], [3.778, 0.732, -3.851], [5.036, 2.907, -2.313], [3.777, 5.088, -2.313], [6.294, 0.727, -2.313], [0.0, 2.907, -2.313], [-1.259, 5.088, -2.313], [1.259, 0.727, -2.313], [2.518, 2.907, -2.313], [1.259, 5.088, -2.313], [3.777, 0.727, -2.313], [-1.259, 3.634, -1.799], [-2.518, 5.814, -1.799], [0.0, 1.454, -1.799], [1.259, 3.634, -1.799], [0.0, 5.814, -1.799], [2.518, 1.454, -1.799], [3.777, 3.634, -1.799], [2.518, 5.814, -1.799], [5.036, 1.454, -1.799], [-1.259, 3.634, -0.257], [-2.518, 5.814, -0.257], [0.0, 1.454, -0.257], [1.259, 3.634, -0.257], [0.0, 5.814, -0.257], [2.518, 1.454, -0.257], [3.777, 3.634, -0.257], [2.518, 5.814, -0.257], [5.036, 1.454, -0.257], [0.0, 4.361, 0.257], [-1.259, 6.541, 0.257], [1.259, 2.18, 0.257], [2.518, 4.361, 0.257], [1.259, 6.541, 0.257], [3.777, 2.18, 0.257], [5.036, 4.361, 0.257], [0.0, 0.0, 0.257], [-1.259, 2.18, 0.257], [0.0, 4.361, 1.799], [-1.259, 6.541, 1.799], [1.259, 2.18, 1.799], [2.518, 4.361, 1.799], [1.259, 6.541, 1.799], [3.777, 2.18, 1.799], [5.036, 4.361, 1.799], [0.0, 0.0, 1.799], [-1.259, 2.18, 1.799], [1.259, 5.088, 2.313], [3.777, 0.727, 2.313], [2.518, 2.907, 2.313], [3.777, 5.088, 2.313], [6.294, 0.727, 2.313], [5.036, 2.907, 2.313], [-1.259, 5.088, 2.313], [1.259, 0.727, 2.313], [0.0, 2.907, 2.313], [1.258, 5.089, 3.85], [3.774, 0.725, 3.849], [2.51, 2.907, 3.85], [3.777, 5.085, 3.852], [6.3, 0.723, 3.85], [5.03, 2.912, 3.852], [-1.253, 5.095, 3.849], [1.259, 0.729, 3.848], [-0.008, 2.906, 3.849], [5.036, 1.452, 4.358], [-1.262, 3.642, 4.365], [2.518, 1.454, 4.358], [3.766, 3.634, 4.365], [0.002, 1.455, 4.362], [0.006, 5.814, 4.366], [-2.517, 5.814, 4.357], [1.251, 3.637, 4.362], [2.518, 5.808, 4.36], [-1.264, 3.636, 5.907], [5.039, 1.447, 5.903], [-0.0, 1.45, 5.897], [2.518, 1.452, 5.9], [3.777, 3.63, 5.908], [-2.515, 5.812, 5.909], [0.001, 5.811, 5.908], [1.249, 3.632, 5.918], [2.523, 5.81, 5.904], [-1.257, 2.18, 6.399], [3.777, 2.172, 6.413], [0.001, 0.0, 6.41], [-0.01, 4.365, 6.432], [2.53, 0.002, 6.422], [1.258, 2.171, 6.412], [5.032, 4.356, 6.416], [1.259, 6.532, 6.426], [2.516, 4.359, 6.43], [6.288, 2.183, 7.912], [3.779, 2.189, 7.935], [3.778, 6.533, 7.929], [2.511, 0.002, 7.954], [1.268, 2.182, 7.936], [-0.007, 4.362, 7.973], [-2.531, 4.349, 7.944], [1.27, 6.548, 7.967], [2.527, 4.351, 7.969], [5.029, 2.896, 8.446], [6.3, 0.736, 8.446], [-0.002, 2.901, 8.445], [2.526, 2.902, 8.453], [1.26, 0.715, 8.478], [3.784, 5.084, 8.479], [-1.286, 5.091, 8.513], [3.789, 0.741, 8.508], [1.255, 5.08, 8.534], [-0.34, 1.726, 10.708], [4.012, 1.098, 11.058], [-2.027, 5.79, 11.092], [0.79, 4.814, 11.119], [3.466, 3.886, 11.757], [6.104, 0.108, 12.494], [-1.155, 3.515, 12.517], [1.64, 1.554, 12.509], [-0.321, 6.094, 13.43], [4.408, 2.25, 13.87], [1.541, 3.919, 13.864], [4.426, 5.556, 13.862], [-0.318, 1.723, 14.701], [2.476, 1.258, 15.397], [1.643, 6.092, 15.394], [-1.304, 4.379, 15.395], [3.453, 3.912, 16.12], [0.67, 0.022, 16.85], [5.259, 1.728, 16.849], [0.664, 3.434, 16.851], [-0.32, 6.092, 17.549], [2.513, 5.568, 18.373], [5.366, 3.902, 18.371], [2.49, 2.26, 18.378]]}, "structure_relaxed_in_r2scan": {"lattice_angstrom": [[7.553, 0.0, 0.0], [-3.777, 6.541, 0.0], [3.466, -0.462, 34.172]], "species": ["Au", "Ta", "Ta", "Ta", "Au", "Ta", "Ta", "Ta", "Au", "N", "N", "N", "N", "N", "N", "N", "N", "N", "C", "C", "C", "C", "C", "C", "C", "C", "C", "C", "C", "C", "C", "C", "C", "C", "C", "C", "C", "C", "C", "C", "C", "C", "C", "C", "C", "C", "C", "C", "C", "C", "C", "C", "C", "C", "C", "C", "C", "C", "C", "C", "C", "C", "C", "C", "C", "C", "C", "C", "C", "C", "C", "C", "C", "C", "C", "C", "C", "C", "C", "C", "C", "C", "C", "C", "C", "C", "C", "C", "C", "C", "C", "C", "C", "C", "C", "C", "C", "C", "C", "C", "C", "C", "C", "C", "C", "C", "C", "C", "C", "C", "C", "C", "C", "C", "C", "C", "C", "C", "C", "C", "C", "C", "C", "C", "C", "C", "C", "C", "C", "C", "C", "C", "C", "C", "C", "C", "C", "C", "C", "C", "C", "C", "C", "C", "C", "C", "C", "C", "C", "C", "C", "C", "C", "C", "C", "C", "C", "C", "C", "C", "C", "C", "N", "N", "N", "N", "N", "N", "N", "N", "N", "Au", "Ta", "Ta", "Ta", "Au", "Ta", "Ta", "Ta", "Au", "Ta", "Ta", "Ta", "Au", "Ta", "Ta", "Ta", "Au", "Ta", "Ta", "Ta", "Au", "Ta", "Ta", "Ta"], "cartesian_positions_angstrom": [[3.832, 2.127, -14.52], [4.66, 4.741, -13.582], [1.86, 6.613, -13.595], [1.147, 1.566, -13.605], [0.017, 4.3, -12.702], [2.705, 3.426, -12.272], [5.531, 2.425, -12.281], [3.254, 0.507, -12.266], [-3.739, 6.531, -11.65], [2.52, 2.908, -8.472], [3.781, 0.723, -8.47], [5.039, 2.904, -8.469], [6.303, 0.725, -8.465], [0.004, 2.906, -8.466], [-1.256, 5.081, -8.462], [1.258, 5.089, -8.465], [3.778, 5.087, -8.468], [1.265, 0.726, -8.466], [1.261, 3.635, -7.968], [2.523, 1.453, -7.97], [3.78, 3.634, -7.97], [-1.254, 3.629, -7.966], [5.043, 1.449, -7.971], [2.519, 5.812, -7.967], [0.008, 1.453, -7.966], [-0.001, 5.811, -7.964], [-2.515, 5.813, -7.969], [1.258, 3.635, -6.424], [2.516, 1.452, -6.424], [5.036, 1.452, -6.426], [3.777, 3.632, -6.424], [-1.259, 3.633, -6.422], [0.001, 1.453, -6.423], [-0.001, 5.816, -6.42], [2.52, 5.815, -6.424], [-2.518, 5.812, -6.426], [1.259, 2.182, -5.911], [2.518, 4.36, -5.912], [0.0, 4.362, -5.911], [6.294, 2.179, -5.911], [3.776, 2.177, -5.911], [-2.518, 4.359, -5.911], [-1.262, 6.541, -5.909], [0.002, -0.0, -5.908], [5.036, -0.001, -5.91], [1.261, 2.18, -4.367], [-0.0, 4.359, -4.368], [6.295, 2.179, -4.367], [2.519, 4.359, -4.367], [3.776, 2.179, -4.367], [2.518, -0.0, -4.365], [5.034, 4.358, -4.367], [7.554, -0.001, -4.364], [5.035, -0.001, -4.366], [5.036, 2.904, -3.855], [3.777, 5.086, -3.855], [6.294, 0.726, -3.855], [0.001, 2.906, -3.856], [-1.26, 5.086, -3.857], [1.26, 0.727, -3.855], [2.518, 2.907, -3.855], [1.259, 5.086, -3.857], [3.777, 0.726, -3.855], [5.036, 2.907, -2.313], [3.777, 5.088, -2.313], [6.294, 0.727, -2.313], [0.0, 2.907, -2.313], [-1.259, 5.088, -2.313], [1.259, 0.727, -2.313], [2.518, 2.907, -2.313], [1.259, 5.088, -2.313], [3.777, 0.727, -2.313], [-1.259, 3.634, -1.799], [-2.518, 5.814, -1.799], [0.0, 1.454, -1.799], [1.259, 3.634, -1.799], [0.0, 5.814, -1.799], [2.518, 1.454, -1.799], [3.777, 3.634, -1.799], [2.518, 5.814, -1.799], [5.036, 1.454, -1.799], [-1.259, 3.634, -0.257], [-2.518, 5.814, -0.257], [0.0, 1.454, -0.257], [1.259, 3.634, -0.257], [0.0, 5.814, -0.257], [2.518, 1.454, -0.257], [3.777, 3.634, -0.257], [2.518, 5.814, -0.257], [5.036, 1.454, -0.257], [0.0, 4.361, 0.257], [-1.259, 6.541, 0.257], [1.259, 2.18, 0.257], [2.518, 4.361, 0.257], [1.259, 6.541, 0.257], [3.777, 2.18, 0.257], [5.036, 4.361, 0.257], [0.0, 0.0, 0.257], [-1.259, 2.18, 0.257], [0.0, 4.361, 1.799], [-1.259, 6.541, 1.799], [1.259, 2.18, 1.799], [2.518, 4.361, 1.799], [1.259, 6.541, 1.799], [3.777, 2.18, 1.799], [5.036, 4.361, 1.799], [0.0, 0.0, 1.799], [-1.259, 2.18, 1.799], [1.259, 5.088, 2.313], [3.777, 0.727, 2.313], [2.518, 2.907, 2.313], [3.777, 5.088, 2.313], [6.294, 0.727, 2.313], [5.036, 2.907, 2.313], [-1.259, 5.088, 2.313], [1.259, 0.727, 2.313], [0.0, 2.907, 2.313], [1.261, 5.089, 3.854], [3.78, 0.732, 3.854], [2.516, 2.911, 3.856], [3.779, 5.09, 3.855], [6.292, 0.729, 3.854], [5.033, 2.91, 3.855], [-1.26, 5.092, 3.855], [1.26, 0.729, 3.855], [-0.001, 2.911, 3.855], [5.036, 1.458, 4.371], [-1.261, 3.638, 4.369], [2.519, 1.456, 4.366], [3.775, 3.638, 4.373], [-0.001, 1.455, 4.367], [0.002, 5.818, 4.364], [-2.518, 5.817, 4.371], [1.257, 3.637, 4.37], [2.519, 5.816, 4.367], [-1.256, 3.635, 5.913], [5.035, 1.454, 5.913], [0.0, 1.452, 5.911], [2.52, 1.453, 5.91], [3.774, 3.639, 5.918], [-2.517, 5.814, 5.913], [0.001, 5.815, 5.91], [1.26, 3.634, 5.912], [2.513, 5.817, 5.91], [-1.259, 2.18, 6.425], [3.777, 2.182, 6.422], [-0.001, -0.002, 6.422], [0.004, 4.362, 6.427], [2.518, 0.0, 6.426], [1.26, 2.18, 6.422], [5.038, 4.361, 6.424], [1.256, 6.543, 6.43], [2.513, 4.366, 6.425], [6.289, 2.18, 7.967], [3.779, 2.19, 7.964], [3.78, 6.539, 7.964], [2.517, 0.003, 7.97], [1.257, 2.182, 7.964], [0.0, 4.364, 7.972], [-2.523, 4.368, 7.968], [1.255, 6.553, 7.974], [2.51, 4.36, 7.969], [5.033, 2.916, 8.465], [6.298, 0.725, 8.465], [-0.004, 2.91, 8.464], [2.517, 2.908, 8.46], [1.261, 0.729, 8.464], [3.767, 5.086, 8.467], [-1.26, 5.091, 8.468], [3.771, 0.738, 8.474], [1.255, 5.098, 8.48], [-0.295, 1.645, 11.412], [4.084, 1.123, 12.02], [-1.983, 5.758, 12.026], [0.843, 4.741, 12.029], [3.53, 3.869, 12.466], [6.174, 0.058, 13.36], [-1.114, 3.442, 13.334], [1.696, 1.555, 13.335], [-0.286, 6.046, 14.261], [4.469, 2.202, 14.679], [1.607, 3.857, 14.669], [4.452, 5.523, 14.723], [-0.268, 1.667, 15.516], [2.538, 1.227, 16.245], [1.678, 5.992, 16.253], [-1.267, 4.338, 16.226], [3.51, 3.858, 16.956], [0.696, -0.053, 17.67], [5.337, 1.716, 17.659], [0.734, 3.369, 17.688], [-0.269, 6.044, 18.392], [2.558, 5.496, 19.246], [5.4, 3.847, 19.249], [2.568, 2.194, 19.194]]}}], "run_times": ["structure search with the learned potential PET-MAD, 2 runs (195 atoms): 2,317 to 2,325 s each on 16 vCPUs (AMD EPYC).", "r²SCAN relaxation in our DFT code, 2 runs (195 atoms): 360 to 413 s each on 16 vCPUs (AMD EPYC).", "r²SCAN single point in our DFT code, 2 runs (195 atoms): 524 to 779 s each on 16 vCPUs (AMD EPYC)."]}